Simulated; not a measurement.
{"formula": "MnPd6Sb2", "space_group": "C2/m", "property": "magnetic moments under pressure", "method": {"name": "r²SCAN, from cells of slightly less and more volume with the shape and atoms relaxed, at 0 K", "program": "dft", "known_error": "In our tests of r²SCAN on three strongly magnetic metals, the net moment's fall with pressure was within 12% of the measured one in two of them, but three times too small in YFe₂, and in 29 crystals whose d ln m/d ln V was 1 or more, another meta-GGA found no magnetic order in half, and typically differed by a factor of two in the rest."}, "notes": ["The values leave out spin–orbit coupling.", "The remaining notes are on the crystal's structure and ground state.", "r²SCAN can give a metal moments that are too large, or that the real one lacks, and can choose the wrong order."], "structure": {"cell": {"a": 8.728, "b": 4.213, "c": 8.283, "beta": 105.48}, "sites": [["Mn", "2a", 0, 0, 0], ["Pd", "4i", -0.0029, 0, 0.6802], ["Pd", "4i", 0.3367, 0, 0.4351], ["Pd", "4i", 0.3499, 0, 0.0876], ["Sb", "4i", 0.3155, 0, 0.7522]], "relaxed_in": "r²SCAN", "starting_structure": "a calculated one from the Alexandria database"}, "values": {"log_moment_slope_with_log_volume": 0.24, "hydrostatic_bulk_modulus_GPa": 136}, "ground_state": {"method": "r²SCAN", "program": "dft", "energy_above_hull_meV_per_atom": 46, "magnetic_order": "antiferromagnetic"}, "notes_on_the_results": {"notes": ["With 2% less and more volume (steps of 0.02 in ln V), and the shape and atoms relaxed, in the same magnetic order, the pressure changes by +2.90 and −2.56 GPa, which is a bulk modulus of 136 GPa. Each 1% of volume changes a by 0.35%, b by 0.47% and c by 0.25%, and the angles too.", "The integral of the spin density's size, which is 0.55 μB per atom, changes by −0.51% when squeezed and by +0.46% when stretched, so d ln m/d ln V is 0.24."]}, "run_times": {"this_property": ["r²SCAN relaxation in a fixed cell, 9 runs (18 atoms, 288 k-points, spin-polarised): from 53 s (2 steps) to 1.7 min (4 steps) on 16 vCPUs (Intel Xeon), summing to 12 min."]}}